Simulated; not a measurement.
{"series": "The resistance of grain boundaries in IrAl (CsCl type): the misorientation of the (111) twin, on other planes through [1-10]", "what_changes": "the plane's inclination to (111). A member keeps its usual name, which may be another description of the same boundary.", "about": "These values are gathered from the members' own records, and the series may have further members that aren't given here. A pair of members is compared in the methods that have both. The methods disagree on it if two put it in opposite orders, each by more than any stated margin, and it's otherwise too close to tell if one is within that margin. Signs are counted likewise. A percentage is null where the mean size is within the margin. Agreement between methods doesn't show that they're right.", "quantities": [{"quantity": "the specific resistance at 300 K, in fΩ m²", "methods_and_checks": ["Landauer transmission from plane-wave DFT, in r²SCAN, PBEsol, LAK (the meta-GGA of Lebeda, Aschebrock and Kümmel) and PBEsol+SOC (with spin–orbit coupling), across one flat, ordered boundary that r²SCAN relaxed from potentials' proposals. The resistance leaves out the perfect crystals' ballistic one. We found no usable measurement of the resistance of a boundary or fault in such a compound. On elemental metals' clean boundaries this method missed its lab check, as in earlier studies, since real polycrystals resisted up to several times as much."], "members": [{"member": "Σ3 (111)[1-10] symmetric tilt boundary, at 0°", "note": "In r²SCAN, PBEsol, LAK and PBEsol+SOC: a crystal's potential in the slab strays from its bulk's by over 0.15 eV somewhere, so the slab may be too short. In the transmission's longer slab r²SCAN leaves a force of 0.12 eV/Å on a relaxed atom.", "r²SCAN": 9.51, "PBEsol": 8.81, "LAK": 11.1, "PBEsol+SOC": 10.4}, {"member": "Σ3 (552)/(112)[1-10] asymmetric tilt boundary, at 19.5°", "note": "In r²SCAN, PBEsol, LAK and PBEsol+SOC: a crystal's potential in the slab strays from its bulk's by over 0.15 eV somewhere, so the slab may be too short. In the transmission's longer slab r²SCAN leaves a force of 0.18 eV/Å on a relaxed atom.", "r²SCAN": 7.05, "PBEsol": 6.05, "LAK": 8.81, "PBEsol+SOC": 7.03}, {"member": "Σ3 (441)/(225)[1-10] asymmetric tilt boundary, at 25.2°", "note": "In r²SCAN, PBEsol, LAK and PBEsol+SOC: a crystal's potential in the slab strays from its bulk's by over 0.15 eV somewhere, so the slab may be too short. In the transmission's longer slab r²SCAN leaves a force of 0.27 eV/Å on a relaxed atom.", "r²SCAN": 8.63, "PBEsol": 7.81, "LAK": 10.2, "PBEsol+SOC": 8.91}, {"member": "Σ3 (110)/(114)[1-10] asymmetric tilt boundary, at 35.3°", "note": "In the transmission's longer slab r²SCAN leaves a force of 0.18 eV/Å on a relaxed atom.", "r²SCAN": 10.3, "PBEsol": 9.33, "LAK": 12.6, "PBEsol+SOC": 9.89}, {"member": "Σ3 (55-1)/(117)[1-10] asymmetric tilt boundary, at 43.3°", "note": "Few or none of the search's random starts led straight to this form, so a lower one may well exist. In r²SCAN, PBEsol, LAK and PBEsol+SOC: a crystal's potential in the slab strays from its bulk's by over 0.15 eV somewhere, so the slab may be too short. In the transmission's longer slab r²SCAN leaves a force of 0.25 eV/Å on a relaxed atom.", "r²SCAN": 9.31, "PBEsol": 8.54, "LAK": 10.9, "PBEsol+SOC": 9.27}, {"member": "Σ3 (22-1)/(001)[1-10] asymmetric tilt boundary, at 54.7°", "note": "In r²SCAN and PBEsol+SOC: the program didn't reach its target for the k-points. In the transmission's longer slab r²SCAN leaves a force of 0.17 eV/Å on a relaxed atom.", "r²SCAN": 9.6, "PBEsol": 8.38, "LAK": 12.2, "PBEsol+SOC": 9.4}, {"member": "Σ3 (11-1)/(-1-15)[1-10] asymmetric tilt boundary, at 70.5°", "note": "In r²SCAN, PBEsol, LAK and PBEsol+SOC: a crystal's potential in the slab strays from its bulk's by over 0.15 eV somewhere, so the slab may be too short. In the transmission's longer slab r²SCAN leaves a force of 0.25 eV/Å on a relaxed atom.", "r²SCAN": 8.67, "PBEsol": 7.74, "LAK": 10.5, "PBEsol+SOC": 9.35}, {"member": "Σ3 (44-5)/(-2-27)[1-10] asymmetric tilt boundary, at 76.7°", "note": "In r²SCAN, PBEsol, LAK and PBEsol+SOC: a crystal's potential in the slab strays from its bulk's by over 0.15 eV somewhere, so the slab may be too short. In the transmission's longer slab r²SCAN leaves a force of 0.21 eV/Å on a relaxed atom.", "r²SCAN": 10.4, "PBEsol": 9.13, "LAK": 12.9, "PBEsol+SOC": 10.2}, {"member": "Σ3 (112)[1-10] symmetric tilt boundary, at 90°", "note": "In the transmission's longer slab r²SCAN leaves a force of 0.11 eV/Å on a relaxed atom.", "r²SCAN": 2.77, "PBEsol": 2.6, "LAK": 3.23, "PBEsol+SOC": 2.99}], "agreement": {"margin": 0.02, "all methods": {"on_each_member's_sign": {"agree": 9, "disagree": 0}, "on_each_pair's_order": {"agree": 29, "disagree": 7}}, "PBEsol against r²SCAN": {"on_each_member's_sign": {"agree": 9, "disagree": 0}, "on_each_pair's_order": {"agree": 32, "disagree": 4}, "mean_difference": -0.872, "mean_absolute_difference_as_percent_of_the_mean_size": 10.3, "mean_absolute_difference_in_changes_between_members_as_percent_of_their_mean_size": 15.3}, "LAK against r²SCAN": {"on_each_member's_sign": {"agree": 9, "disagree": 0}, "on_each_pair's_order": {"agree": 36, "disagree": 0}, "mean_difference": 1.8, "mean_absolute_difference_as_percent_of_the_mean_size": 21.2, "mean_absolute_difference_in_changes_between_members_as_percent_of_their_mean_size": 30.2}, "PBEsol+SOC against r²SCAN": {"on_each_member's_sign": {"agree": 9, "disagree": 0}, "on_each_pair's_order": {"agree": 32, "disagree": 4}, "mean_difference": 0.133, "mean_absolute_difference_as_percent_of_the_mean_size": 3.9, "mean_absolute_difference_in_changes_between_members_as_percent_of_their_mean_size": 21.0}}}]}